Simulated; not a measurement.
{"material": "amorphous SiO₂/largely crystalline HfO₂ with an oxide layer of 75% Ti and 25% Ta", "family": "dipole layers between amorphous silica and largely crystalline hafnia", "design": {"dopant": "Ti", "codopant": "Ta", "share": 25}, "added_cations_1e14_per_cm2": {"Ta": 1.81, "Ti": 5.44}, "method": "Learned potentials made this structure. NEP89 quenched the two films, and PET-MAD relaxed them, and then, with every mass set to 25 u, melted the middle of the stack at 5000 K, held it at 3200 K for 4.5 ps, cooled it to 1400 K in 9 ps and then to 100 K, and relaxed it. r²SCAN at 500 eV (PAW, Γ point, dipole correction) then relaxed it for up to 12 steps, towards 0.12 eV/Å. Atoms tagged 0 stayed where the potentials put them, and those tagged 2 moved as one body. The undoped stacks' and crystalline oxides' values were calculated beforehand in the DFT code, with the same PAW files. A threshold shift is the vacuum step of a blank, which is the same stack with a layer of HfO₂, less this stack's.", "check_against_measurements": "This method missed its check: for six elements, differences between mean shifts were 0.32 V off, where 0.25 was allowed and predicting no change gives 0.44. That supports a large change's direction, and not its size. The other quantities are unchecked. Measured with Ti alone, in other stacks: about +0.25 V for 1 nm of its oxide (Maeng et al., Applied Physics Letters 96, 082905, 2010).", "limits": "There is no silicon channel, gate metal or fixed charge, and the layer was put at the interface by hand. The potentials have no explicit long-range electrostatics. PET-MAD's energies favour large dipoles more than r²SCAN's do, so it probably exaggerates differences between layers. The slab's free faces can set its gap. The melt's height is fixed by an assumed volume for each oxide, which the added thickness mostly repeats.", "note": "This is one small glass. Its step scatters from glass to glass by 0.6 to 1.2 V, depending on the layer, so only the mean of many is a prediction. A state's shares are as the DFT code divides it among the atoms, and another division would give other shares.", "zero_of_the_shifts": "The blank only adds HfO₂ to HfO₂, which should shift nothing, yet its vacuum step lies 0.26 ± 0.05 V from that of the stack with no layer, for an unknown cause. So the zero of these shifts is unsure by about that much, and those from the blank were mostly more negative than the measured ones.", "threshold_shift_of_all_cells_V": {"mean": -0.002, "standard_error": 0.066, "cells": 128, "mean_from_the_stack_with_no_layer": 0.263}, "r2SCAN": {"vacuum_step_hafnia_less_silica_eV": -0.538, "slab_gap_eV": 2.957, "highest_filled_state_shares": {"O": 0.96, "Si": 0.0, "Hf": 0.04, "Ti": 0.0, "Ta": 0.0}, "lowest_empty_state_shares": {"O": 0.2, "Si": 0.01, "Hf": 0.01, "Ti": 0.78, "Ta": 0.0}, "threshold_shift_V": -1.08, "largest_force_left_eV_per_angstrom": 0.119, "dopants": {"Ta": {"effective_coordination_number": 4.38, "oxygen_bond_angstrom": 1.874, "share_of_its_oxygens_on_Si": 0.22, "share_of_its_oxygens_on_Hf": 0.56}, "Ti": {"effective_coordination_number": 4.14, "oxygen_bond_angstrom": 1.842, "share_of_its_oxygens_on_Si": 0.48, "share_of_its_oxygens_on_Hf": 0.33}}, "Si_O_Si_bridges": 40, "oxygens_on_one_Si": 16, "O_O_bonds": 0}, "structure_from_the_learned_potentials": {"cell_angstrom": [10.5, 10.5, 30.0], "elements": "O O O O O O Si Si O Si Si O Si Si O O O Si O O O O O Si O Si O O O O O O Si O O Si Si Si O Si O O O O Si O O O Si O O Si Si Si O Si O O O Si O Si O O O Si O O O Si O O O Hf O Hf O O Hf O O O O O Hf Hf O O O O O O Hf O Hf O O O O Hf O O O O O O Hf Hf Hf Hf O O Hf O O O Hf Hf O O O Hf O O O Hf Hf Hf O Hf O O O Hf Hf O O Hf O O O O O Hf Ti Ta O O Ti Ti O O O O O O O Ti Ti O Ti Ta O O O O O O O", "tags": "0100101101011100000011111000011001011101100101010000111000100011111111112112211222121222121121121111222111121211222221222121222221211211121121111111111111111111111111111", "positions_angstrom": [[6.141, 8.973, 7.789], [0.132, 3.025, 12.612], [9.391, 1.949, 9.549], [10.166, 5.298, 6.743], [1.088, 7.806, 10.354], [6.963, 2.756, 8.902], [8.359, 3.223, 9.674], [9.336, 8.235, 16.092], [1.742, 6.793, 5.971], [4.546, 10.394, 10.806], [8.683, 5.002, 7.349], [8.629, 0.163, 11.566], [9.177, 3.839, 12.619], [1.215, 9.45, 17.318], [5.403, 3.307, 6.944], [3.148, 7.397, 8.148], [1.824, 9.548, 8.472], [3.17, 6.574, 6.743], [3.683, 3.306, 8.922], [4.172, 9.455, 9.538], [5.99, 10.076, 11.4], [3.586, 3.766, 16.041], [7.397, 6.354, 13.682], [3.822, 2.841, 10.447], [3.796, 6.439, 10.707], [0.199, 6.823, 6.494], [8.494, 9.266, 7.065], [4.538, 7.1, 6.015], [6.724, 8.22, 5.494], [4.568, 1.434, 10.374], [2.44, 4.026, 13.605], [7.877, 6.436, 7.128], [0.592, 8.653, 9.059], [2.431, 2.69, 11.283], [10.077, 9.801, 9.543], [9.031, 0.408, 10.002], [8.921, 6.144, 14.216], [7.416, 9.654, 11.994], [7.638, 0.006, 9.303], [6.704, 6.996, 12.375], [9.628, 5.38, 12.958], [3.407, 5.007, 6.995], [8.854, 4.558, 8.923], [1.401, 5.098, 11.452], [5.357, 8.448, 6.432], [5.3, 7.603, 12.937], [4.016, 9.436, 6.774], [3.478, 1.752, 14.07], [8.147, 7.855, 6.283], [7.968, 3.675, 6.664], [6.979, 1.038, 6.956], [7.304, 10.127, 7.777], [3.122, 0.285, 13.523], [5.063, 5.456, 10.444], [7.295, 9.558, 13.599], [4.506, 4.257, 7.91], [0.11, 7.644, 7.895], [5.345, 5.358, 8.824], [7.657, 8.092, 11.626], [3.329, 9.028, 8.223], [9.567, 7.525, 5.515], [6.842, 2.643, 7.292], [8.355, 3.603, 11.241], [6.309, 1.463, 14.367], [3.467, 10.294, 12.024], [3.65, 3.341, 14.459], [4.724, 4.008, 11.108], [0.264, 8.225, 16.835], [6.389, 5.95, 11.194], [1.603, 3.71, 12.251], [9.516, 7.631, 14.591], [1.486, 0.229, 13.63], [10.32, 3.601, 24.504], [7.974, 5.385, 17.263], [8.61, 6.143, 19.178], [10.318, 10.291, 22.979], [5.069, 9.173, 22.691], [6.822, 5.224, 20.902], [5.064, 6.115, 20.032], [5.068, 6.451, 22.492], [5.069, 3.921, 22.682], [6.816, 3.602, 24.502], [1.952, 1.485, 18.054], [8.568, 9.176, 22.686], [1.535, 1.013, 20.095], [6.818, 5.04, 22.972], [10.321, 6.407, 24.444], [10.316, 1.158, 24.456], [2.425, 2.793, 20.11], [1.567, 9.171, 22.687], [10.319, 4.642, 20.826], [4.156, 4.95, 18.386], [1.568, 7.699, 24.076], [3.106, 10.214, 20.786], [0.251, 2.703, 17.591], [8.569, 3.926, 22.69], [7.445, 0.519, 18.335], [9.028, 5.279, 15.567], [9.043, 0.866, 14.383], [5.01, 9.397, 20.372], [5.076, 1.2, 22.495], [8.568, 6.454, 22.49], [3.315, 8.847, 24.506], [6.772, 10.336, 20.904], [4.224, 1.292, 16.745], [8.554, 9.648, 16.286], [3.386, 2.896, 17.95], [1.568, 2.452, 24.081], [8.478, 7.503, 20.58], [5.068, 7.7, 24.079], [3.825, 7.741, 20.321], [7.147, 2.488, 16.509], [10.32, 5.038, 22.973], [3.319, 6.405, 24.448], [1.573, 6.448, 22.49], [10.317, 8.848, 24.503], [3.318, 10.285, 22.978], [7.07, 8.97, 17.836], [6.818, 6.408, 24.447], [6.819, 8.849, 24.505], [8.569, 1.206, 22.495], [1.696, 4.756, 20.019], [1.57, 3.919, 22.686], [7.743, 2.376, 20.05], [3.32, 3.599, 24.503], [3.319, 5.037, 22.973], [8.568, 7.704, 24.074], [5.07, 2.454, 24.077], [3.321, 1.157, 24.447], [8.617, 0.487, 20.169], [1.564, 1.199, 22.498], [6.385, 7.834, 20.22], [4.091, 6.818, 15.53], [6.819, 10.292, 22.98], [8.448, 4.272, 20.104], [10.419, 10.486, 20.965], [5.113, 9.605, 18.391], [8.569, 2.453, 24.081], [8.572, 9.068, 19.28], [6.843, 4.234, 18.589], [6.823, 1.159, 24.455], [10.163, 1.62, 19.191], [3.465, 5.157, 20.893], [1.667, 8.158, 20.439], [3.916, 7.813, 14.053], [6.702, 2.309, 18.354], [4.989, 2.2, 18.976], [1.556, 4.082, 18.07], [4.868, 5.713, 16.808], [6.656, 3.22, 14.793], [2.476, 7.391, 13.047], [8.138, 3.418, 13.773], [6.331, 4.908, 16.053], [2.713, 9.242, 16.826], [9.259, 3.935, 18.099], [0.503, 0.205, 16.44], [5.856, 6.822, 17.888], [7.328, 0.135, 14.985], [2.145, 6.742, 11.366], [3.828, 9.681, 14.518], [4.327, 10.099, 16.651], [0.267, 1.084, 14.802], [8.194, 7.397, 16.917], [10.332, 7.828, 20.997], [0.442, 2.75, 15.557], [1.606, 6.6, 19.336], [1.25, 9.558, 18.939], [6.086, 9.633, 16.091], [5.118, 3.802, 13.971]]}, "structure_after_r2SCAN": {"cell_angstrom": [10.5, 10.5, 30.0], "elements": "O O O O O O Si Si O Si Si O Si Si O O O Si O O O O O Si O Si O O O O O O Si O O Si Si Si O Si O O O O Si O O O Si O O Si Si Si O Si O O O Si O Si O O O Si O O O Si O O O Hf O Hf O O Hf O O O O O Hf Hf O O O O O O Hf O Hf O O O O Hf O O O O O O Hf Hf Hf Hf O O Hf O O O Hf Hf O O O Hf O O O Hf Hf Hf O Hf O O O Hf Hf O O Hf O O O O O Hf Ti Ta O O Ti Ti O O O O O O O Ti Ti O Ti Ta O O O O O O O", "tags": "0100101101011100000011111000011001011101100101010000111000100011111111112112211222121222121121121111222111121211222221222121222221211211121121111111111111111111111111111", "positions_angstrom": [[6.141, 8.973, 7.789], [0.094, 3.007, 12.577], [9.391, 1.949, 9.549], [10.166, 5.298, 6.743], [1.066, 7.792, 10.344], [6.963, 2.756, 8.902], [8.358, 3.225, 9.687], [9.235, 8.149, 16.259], [1.742, 6.793, 5.971], [4.558, 10.369, 10.815], [8.683, 5.002, 7.349], [8.626, 0.133, 11.575], [9.148, 3.806, 12.656], [1.243, 9.092, 17.375], [5.403, 3.307, 6.944], [3.148, 7.397, 8.148], [1.824, 9.548, 8.472], [3.17, 6.574, 6.743], [3.683, 3.306, 8.922], [4.172, 9.455, 9.538], [6.017, 10.065, 11.37], [3.527, 3.627, 15.992], [7.322, 6.314, 13.703], [3.809, 2.822, 10.445], [3.762, 6.405, 10.692], [0.199, 6.823, 6.494], [8.494, 9.266, 7.065], [4.538, 7.1, 6.015], [6.724, 8.22, 5.494], [4.55, 1.414, 10.398], [2.422, 3.924, 13.574], [7.877, 6.436, 7.128], [0.592, 8.653, 9.059], [2.398, 2.658, 11.238], [10.077, 9.801, 9.543], [9.029, 0.404, 10.014], [8.809, 6.087, 14.324], [7.413, 9.628, 12.016], [7.638, 0.006, 9.303], [6.665, 6.981, 12.391], [9.584, 5.327, 13.104], [3.407, 5.007, 6.995], [8.854, 4.558, 8.923], [1.357, 5.052, 11.435], [5.357, 8.448, 6.432], [5.248, 7.594, 12.915], [4.016, 9.436, 6.774], [3.564, 1.657, 14.0], [8.147, 7.855, 6.283], [7.968, 3.675, 6.664], [6.979, 1.038, 6.956], [7.304, 10.127, 7.777], [3.104, 0.207, 13.512], [5.044, 5.439, 10.447], [7.218, 9.517, 13.615], [4.506, 4.257, 7.91], [0.11, 7.644, 7.895], [5.345, 5.358, 8.824], [7.653, 8.062, 11.663], [3.329, 9.028, 8.223], [9.567, 7.525, 5.515], [6.842, 2.643, 7.292], [8.344, 3.624, 11.25], [6.316, 1.413, 14.519], [3.505, 10.185, 12.038], [3.648, 3.236, 14.402], [4.709, 3.989, 11.106], [0.125, 7.948, 17.067], [6.36, 5.939, 11.204], [1.565, 3.655, 12.223], [9.413, 7.558, 14.749], [1.473, 0.271, 13.525], [10.312, 3.602, 24.535], [7.673, 5.412, 17.364], [8.564, 6.11, 19.216], [10.311, 10.292, 23.009], [5.061, 9.174, 22.722], [6.825, 5.296, 20.957], [5.066, 5.983, 19.936], [5.06, 6.452, 22.523], [5.062, 3.922, 22.713], [6.809, 3.602, 24.532], [1.653, 1.435, 18.038], [8.561, 9.177, 22.716], [1.459, 0.94, 20.065], [6.811, 5.04, 23.003], [10.313, 6.408, 24.474], [10.309, 1.158, 24.486], [2.44, 2.699, 20.016], [1.56, 9.172, 22.718], [10.327, 4.62, 20.842], [3.91, 4.775, 18.363], [1.56, 7.7, 24.106], [3.074, 10.153, 20.803], [0.034, 2.744, 17.671], [8.562, 3.927, 22.72], [7.465, 0.584, 18.403], [8.773, 5.224, 15.683], [9.041, 0.692, 14.418], [4.96, 9.312, 20.419], [5.068, 1.201, 22.525], [8.561, 6.454, 22.52], [3.308, 8.848, 24.536], [6.74, 10.268, 20.934], [3.799, 1.019, 16.701], [8.572, 9.632, 16.41], [3.205, 2.739, 17.892], [1.561, 2.453, 24.111], [8.47, 7.502, 20.593], [5.06, 7.701, 24.109], [3.85, 7.643, 20.35], [7.089, 2.551, 16.598], [10.313, 5.038, 23.003], [3.311, 6.405, 24.478], [1.565, 6.449, 22.52], [10.309, 8.849, 24.533], [3.311, 10.286, 23.008], [7.032, 9.072, 18.007], [6.81, 6.408, 24.477], [6.811, 8.85, 24.535], [8.562, 1.207, 22.525], [1.726, 4.688, 20.019], [1.563, 3.92, 22.716], [7.608, 2.408, 20.178], [3.312, 3.599, 24.533], [3.312, 5.038, 23.003], [8.56, 7.704, 24.105], [5.062, 2.454, 24.107], [3.313, 1.157, 24.478], [8.572, 0.531, 20.266], [1.557, 1.2, 22.528], [6.398, 7.844, 19.948], [3.953, 6.65, 15.424], [6.811, 10.292, 23.01], [8.435, 4.265, 20.189], [10.393, 10.445, 20.987], [5.053, 9.641, 18.447], [8.561, 2.454, 24.112], [8.603, 9.114, 19.367], [6.567, 4.299, 18.764], [6.815, 1.16, 24.485], [10.066, 1.763, 19.388], [3.491, 5.085, 20.902], [1.682, 8.079, 20.521], [3.833, 7.722, 14.019], [6.656, 2.374, 18.425], [4.902, 2.07, 18.77], [1.379, 4.05, 18.075], [4.608, 5.521, 16.768], [6.64, 3.196, 14.835], [2.388, 7.324, 13.023], [8.125, 3.302, 13.786], [6.132, 4.805, 16.069], [2.76, 8.764, 16.968], [8.926, 3.847, 18.162], [0.706, -0.258, 16.293], [5.635, 6.582, 17.866], [7.314, 0.035, 15.049], [2.103, 6.692, 11.344], [3.689, 9.57, 14.556], [4.225, 9.881, 16.68], [0.27, 0.842, 14.869], [7.987, 7.411, 17.033], [10.327, 7.762, 21.013], [0.367, 2.484, 15.681], [1.631, 6.544, 19.389], [1.262, 9.456, 18.965], [6.055, 9.584, 16.167], [5.115, 3.721, 13.939]]}, "run_times": ["melt and quench of 2 cells with the learned potential PET-MAD, 64 runs (169 atoms): 2,321 to 8,262 s each on 4 vCPUs (AMD EPYC, Intel Xeon).", "r²SCAN relaxation, 128 runs (169 atoms): 108 to 1,834 s each on 16 vCPUs (AMD EPYC, Intel Xeon).", "HSE06 single point, 4 runs (169 atoms): 456 to 996 s each on 16 vCPUs (AMD EPYC, Intel Xeon)."]}